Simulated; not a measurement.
{"material": "amorphous SiO₂/largely crystalline HfO₂ with an oxide layer of 75% Y and 25% Sr", "family": "dipole layers between amorphous silica and largely crystalline hafnia", "design": {"dopant": "Sr", "codopant": "Y", "share": 75}, "added_cations_1e14_per_cm2": {"Sr": 1.81, "Y": 5.44}, "method": "Learned potentials made this structure. NEP89 quenched the two films, and PET-MAD relaxed them, and then, with every mass set to 25 u, melted the middle of the stack at 5000 K, held it at 3200 K for 4.5 ps, cooled it to 1400 K in 9 ps and then to 100 K, and relaxed it. r²SCAN at 500 eV (PAW, Γ point, dipole correction) then relaxed it for up to 12 steps, towards 0.12 eV/Å. Atoms tagged 0 stayed where the potentials put them, and those tagged 2 moved as one body. The undoped stacks' and crystalline oxides' values were calculated beforehand in the DFT code, with the same PAW files. A threshold shift is the vacuum step of a blank, which is the same stack with a layer of HfO₂, less this stack's.", "check_against_measurements": "This method missed its check: for six elements, differences between mean shifts were 0.32 V off, where 0.25 was allowed and predicting no change gives 0.44. That supports a large change's direction, and not its size. The other quantities are unchecked. Measured with Sr alone, in other stacks: the most negative of five caps of unknown dose (Kirsch et al., Applied Physics Letters, 2008), whose shifts were 0.25 to 0.6 V in size (Sivasubramani et al., VLSI Symposium 2007). Measured with Y alone, in other stacks: −0.14 V for 0.1 nm of its oxide, and −0.22 V for 0.7 nm (Zheng et al., IEEE Transactions on Electron Devices, 2022).", "limits": "There is no silicon channel, gate metal or fixed charge, and the layer was put at the interface by hand. The potentials have no explicit long-range electrostatics. PET-MAD's energies favour large dipoles more than r²SCAN's do, so it probably exaggerates differences between layers. The slab's free faces can set its gap. The melt's height is fixed by an assumed volume for each oxide, which the added thickness mostly repeats.", "note": "This is one small glass. Its step scatters from glass to glass by 0.6 to 1.2 V, depending on the layer, so only the mean of many is a prediction. A state's shares are as the DFT code divides it among the atoms, and another division would give other shares.", "zero_of_the_shifts": "The blank only adds HfO₂ to HfO₂, which should shift nothing, yet its vacuum step lies 0.26 ± 0.05 V from that of the stack with no layer, for an unknown cause. So the zero of these shifts is unsure by about that much, and those from the blank were mostly more negative than the measured ones.", "threshold_shift_of_all_cells_V": {"mean": -0.587, "standard_error": 0.08, "cells": 128, "mean_from_the_stack_with_no_layer": -0.322}, "r2SCAN": {"vacuum_step_hafnia_less_silica_eV": -0.973, "slab_gap_eV": 4.012, "highest_filled_state_shares": {"O": 0.96, "Si": 0.0, "Hf": 0.03, "Y": 0.01, "Sr": 0.0}, "lowest_empty_state_shares": {"O": 0.43, "Si": 0.0, "Hf": 0.51, "Y": 0.06, "Sr": 0.0}, "threshold_shift_V": -0.415, "largest_force_left_eV_per_angstrom": 0.155, "dopants": {"Sr": {"effective_coordination_number": 6.16, "oxygen_bond_angstrom": 2.587, "share_of_its_oxygens_on_Si": 0.29, "share_of_its_oxygens_on_Hf": 0.79}, "Y": {"effective_coordination_number": 5.06, "oxygen_bond_angstrom": 2.279, "share_of_its_oxygens_on_Si": 0.17, "share_of_its_oxygens_on_Hf": 0.83}}, "Si_O_Si_bridges": 45, "oxygens_on_one_Si": 6, "O_O_bonds": 0}, "structure_from_the_learned_potentials": {"cell_angstrom": [10.5, 10.5, 29.0], "elements": "O O O Si O O Si Si O O O O O O Si O O Si Si O O O Si O O Si Si Si Si O O O Si Si O O O O O O O O O Si O Si O O O O O O Si Si Si O Si O Si O Si O O Si O Si Si O O O O O O O Hf O O O Hf O O O Hf O O O O Hf Hf Hf O Hf Hf Hf O Hf Hf O Hf O Hf Hf O O O Hf Hf O O O O O Hf O O O Hf O O O Hf Hf O Hf O Hf Hf O O O O O O O O O Hf O O O O O O O O O Y O Y Y Y O O Sr Sr O Y O O O O O Y", "tags": "0010101110110011100001100000111101010111100011001100110001111111000011002121222112111212221121211121112122122111121222122221211111122211222212121111111111111111111", "positions_angstrom": [[1.993, 1.491, 8.84], [4.124, 2.274, 7.443], [4.42, 0.289, 12.741], [9.264, 4.665, 5.919], [6.823, 6.691, 10.429], [5.684, 2.677, 5.412], [4.697, 9.532, 9.434], [4.032, 3.954, 11.135], [8.247, 1.313, 10.126], [8.797, 4.752, 7.474], [8.166, 8.027, 12.544], [0.914, 5.764, 9.758], [2.145, 7.383, 7.904], [10.11, 0.345, 8.596], [6.626, 5.134, 10.029], [0.044, 9.124, 12.313], [3.63, 3.39, 9.693], [0.971, 0.713, 7.833], [4.201, 2.12, 5.838], [4.209, 0.537, 5.476], [8.827, 8.846, 5.929], [5.398, 2.021, 14.474], [8.658, 10.495, 9.205], [0.707, 1.694, 6.55], [6.186, 9.282, 5.908], [2.077, 8.446, 6.671], [9.853, 7.606, 6.239], [4.667, 9.713, 6.296], [5.17, 1.747, 12.909], [1.857, 0.974, 12.066], [0.101, 3.054, 14.483], [6.414, 4.758, 8.488], [0.854, 7.152, 8.868], [9.94, 3.88, 13.212], [7.365, 2.613, 7.543], [9.279, 5.268, 13.738], [4.688, 10.034, 7.885], [3.686, 10.49, 10.25], [1.188, 6.787, 12.186], [1.013, 8.306, 10.029], [2.668, 8.958, 12.15], [10.065, 7.369, 7.865], [2.804, 2.816, 5.265], [7.881, 3.848, 8.46], [4.147, 2.833, 12.27], [8.099, 1.585, 11.75], [1.689, 9.894, 7.275], [1.978, 3.761, 7.542], [0.499, 4.251, 12.012], [4.432, 7.919, 9.789], [3.549, 8.567, 5.995], [7.71, 10.076, 7.932], [3.079, 0.059, 11.768], [1.353, 5.421, 11.32], [2.926, 2.761, 8.41], [8.186, 3.61, 5.246], [1.425, 3.113, 6.156], [6.138, 9.426, 10.293], [8.953, 9.195, 11.863], [5.431, 7.685, 12.397], [5.743, 7.888, 10.834], [8.951, 2.77, 12.469], [6.54, 1.822, 12.061], [1.262, 8.301, 11.634], [9.304, 6.249, 5.502], [7.235, 2.443, 5.92], [7.643, 9.903, 6.321], [7.726, 0.898, 5.63], [8.042, 4.166, 10.074], [2.928, 5.068, 11.467], [0.268, 4.088, 5.586], [0.856, 7.983, 5.687], [8.25, 4.864, 23.701], [1.327, 9.257, 18.55], [1.706, 3.111, 23.325], [0.649, 0.745, 16.628], [8.248, 1.364, 23.697], [0.234, 10.112, 21.94], [9.621, 8.361, 22.227], [8.618, 0.2, 12.461], [7.794, 7.364, 15.222], [0.232, 3.113, 21.938], [6.579, 6.107, 16.441], [8.644, 10.109, 17.911], [1.159, 4.97, 20.04], [2.957, 10.119, 21.742], [3.982, 8.468, 20.072], [1.706, 10.112, 23.328], [1.707, 6.61, 23.321], [6.957, 6.611, 23.329], [5.207, 6.472, 14.918], [5.026, 3.226, 18.851], [4.373, 8.364, 22.224], [3.074, 10.315, 19.507], [3.001, 8.364, 23.694], [10.424, 0.404, 18.498], [8.427, 6.798, 19.536], [6.77, 2.498, 19.484], [6.953, 3.111, 23.326], [1.114, 4.996, 16.326], [1.722, 3.152, 19.799], [7.078, 2.659, 15.865], [0.558, 1.363, 23.754], [2.74, 7.624, 15.732], [3.001, 4.861, 23.692], [9.62, 1.362, 22.226], [4.185, 0.932, 15.913], [5.809, 8.366, 23.754], [5.482, 3.111, 21.936], [3.486, 10.402, 17.548], [1.528, 1.042, 19.817], [5.494, 7.451, 17.439], [8.624, 3.1, 19.282], [2.959, 6.613, 21.738], [5.555, 9.863, 15.463], [5.485, 6.614, 21.939], [4.368, 1.361, 22.226], [0.56, 4.865, 23.751], [5.358, 4.851, 17.581], [8.208, 10.112, 21.743], [6.956, 10.112, 23.326], [9.618, 4.862, 22.227], [8.251, 8.362, 23.699], [1.008, 2.96, 16.356], [0.56, 8.359, 23.752], [4.907, 6.806, 19.204], [1.773, 9.224, 16.461], [8.443, 6.345, 17.543], [6.716, 7.698, 19.718], [4.742, 4.898, 20.104], [9.319, 1.328, 20.04], [8.207, 6.612, 21.743], [0.235, 6.611, 21.932], [5.808, 4.862, 23.751], [8.986, 4.914, 20.046], [5.51, 2.057, 17.094], [4.372, 4.862, 22.222], [5.807, 1.361, 23.752], [2.954, 3.108, 21.739], [2.999, 1.364, 23.702], [7.064, 4.538, 15.13], [8.204, 3.116, 21.742], [4.361, 1.305, 20.007], [5.487, 10.113, 21.933], [9.854, 8.03, 20.063], [2.782, 2.475, 15.788], [9.862, 6.445, 15.705], [8.275, 3.217, 17.338], [4.299, 8.47, 14.29], [7.109, 6.342, 13.407], [3.283, 5.674, 16.514], [5.526, 4.631, 11.106], [8.845, 9.27, 10.246], [0.393, 0.632, 13.872], [6.952, 10.439, 19.691], [3.017, 3.338, 18.382], [1.525, 7.023, 19.898], [0.003, 8.522, 15.799], [0.222, 2.725, 18.353], [2.748, 10.192, 14.977], [8.121, 1.111, 15.256], [3.015, 6.556, 18.415], [7.793, 9.626, 15.937]]}, "structure_after_r2SCAN": {"cell_angstrom": [10.5, 10.5, 29.0], "elements": "O O O Si O O Si Si O O O O O O Si O O Si Si O O O Si O O Si Si Si Si O O O Si Si O O O O O O O O O Si O Si O O O O O O Si Si Si O Si O Si O Si O O Si O Si Si O O O O O O O Hf O O O Hf O O O Hf O O O O Hf Hf Hf O Hf Hf Hf O Hf Hf O Hf O Hf Hf O O O Hf Hf O O O O O Hf O O O Hf O O O Hf Hf O Hf O Hf Hf O O O O O O O O O Hf O O O O O O O O O Y O Y Y Y O O Sr Sr O Y O O O O O Y", "tags": "0010101110110011100001100000111101010111100011001100110001111111000011002121222112111212221121211121112122122111121222122221211111122211222212121111111111111111111", "positions_angstrom": [[1.993, 1.491, 8.84], [4.124, 2.274, 7.443], [4.238, 0.266, 12.576], [9.264, 4.665, 5.919], [6.817, 6.68, 10.382], [5.684, 2.677, 5.412], [4.638, 9.468, 9.386], [3.966, 4.014, 11.094], [8.166, 1.3, 10.08], [8.797, 4.752, 7.474], [7.928, 8.069, 12.481], [0.88, 5.751, 9.723], [2.145, 7.383, 7.904], [10.11, 0.345, 8.596], [6.592, 5.126, 9.986], [-0.115, 9.067, 12.32], [3.628, 3.466, 9.64], [0.971, 0.713, 7.833], [4.201, 2.12, 5.838], [4.209, 0.537, 5.476], [8.827, 8.846, 5.929], [5.081, 1.954, 14.34], [8.651, 10.497, 9.19], [0.707, 1.694, 6.55], [6.186, 9.282, 5.908], [2.077, 8.446, 6.671], [9.853, 7.606, 6.239], [4.667, 9.713, 6.296], [4.982, 1.708, 12.768], [1.683, 0.913, 11.82], [-0.118, 3.081, 14.359], [6.399, 4.746, 8.449], [0.854, 7.152, 8.868], [9.76, 3.885, 13.081], [7.365, 2.613, 7.543], [9.072, 5.282, 13.514], [4.688, 10.034, 7.885], [3.528, 10.341, 10.13], [1.045, 6.748, 12.167], [0.928, 8.301, 10.021], [2.523, 8.91, 12.091], [10.065, 7.369, 7.865], [2.804, 2.816, 5.265], [7.881, 3.848, 8.46], [4.008, 2.844, 12.166], [7.955, 1.557, 11.695], [1.689, 9.894, 7.275], [1.978, 3.761, 7.542], [0.399, 4.21, 11.931], [4.453, 7.835, 9.629], [3.549, 8.567, 5.995], [7.71, 10.076, 7.932], [2.911, -0.011, 11.623], [1.261, 5.398, 11.29], [2.926, 2.761, 8.41], [8.186, 3.61, 5.246], [1.425, 3.113, 6.156], [6.043, 9.419, 10.292], [8.808, 9.18, 11.835], [5.234, 7.601, 12.248], [5.696, 7.852, 10.746], [8.805, 2.763, 12.336], [6.387, 1.781, 11.976], [1.101, 8.264, 11.628], [9.304, 6.249, 5.502], [7.235, 2.443, 5.92], [7.643, 9.903, 6.321], [7.726, 0.898, 5.63], [8.009, 4.18, 10.067], [2.849, 5.103, 11.455], [0.268, 4.088, 5.586], [0.856, 7.983, 5.687], [7.678, 4.936, 23.36], [0.84, 9.268, 18.301], [1.134, 3.184, 22.984], [0.3, 0.749, 16.396], [7.676, 1.437, 23.356], [-0.337, 10.185, 21.599], [9.049, 8.434, 21.885], [8.485, 0.189, 12.425], [7.442, 7.222, 15.022], [-0.339, 3.186, 21.597], [6.257, 5.848, 16.156], [8.205, 10.094, 17.577], [0.651, 4.996, 19.745], [2.386, 10.191, 21.401], [3.457, 8.565, 19.792], [1.135, 10.184, 22.986], [1.135, 6.683, 22.98], [6.386, 6.684, 22.988], [4.901, 6.349, 14.662], [4.539, 3.115, 18.453], [3.801, 8.436, 21.883], [2.523, 10.335, 19.21], [2.429, 8.436, 23.352], [9.941, 0.427, 18.196], [7.865, 6.886, 19.226], [6.268, 2.594, 19.211], [6.382, 3.184, 22.985], [0.816, 4.997, 16.085], [1.228, 3.196, 19.474], [6.617, 2.64, 15.692], [-0.014, 1.435, 23.412], [2.383, 7.571, 15.481], [2.429, 4.934, 23.351], [9.049, 1.434, 21.885], [3.864, 0.758, 15.66], [5.238, 8.438, 23.413], [4.911, 3.183, 21.595], [3.052, 10.272, 17.276], [1.003, 1.095, 19.518], [4.898, 6.885, 17.214], [8.14, 3.186, 19.014], [2.388, 6.686, 21.397], [5.248, 9.703, 15.222], [4.913, 6.686, 21.598], [3.796, 1.434, 21.885], [-0.012, 4.937, 23.41], [4.995, 4.32, 16.893], [7.637, 10.185, 21.402], [6.384, 10.185, 22.985], [9.047, 4.935, 21.885], [7.679, 8.434, 23.358], [0.828, 2.966, 16.215], [-0.012, 8.432, 23.411], [4.345, 6.848, 19.064], [1.413, 9.154, 16.218], [8.016, 6.323, 17.304], [6.159, 7.84, 19.335], [4.249, 4.894, 19.676], [8.78, 1.365, 19.704], [7.636, 6.685, 21.402], [-0.337, 6.684, 21.591], [5.237, 4.934, 23.41], [8.478, 5.011, 19.76], [5.157, 1.69, 16.971], [3.8, 4.934, 21.881], [5.235, 1.434, 23.411], [2.382, 3.18, 21.398], [2.428, 1.436, 23.36], [6.79, 4.433, 14.738], [7.633, 3.188, 21.401], [3.783, 1.394, 19.653], [4.915, 10.186, 21.592], [9.284, 8.117, 19.726], [2.48, 2.285, 15.456], [9.545, 6.39, 15.503], [7.758, 3.407, 17.116], [4.004, 8.313, 14.078], [6.851, 6.24, 13.2], [3.0, 5.674, 16.311], [5.475, 4.671, 11.08], [8.791, 9.262, 10.218], [0.324, 0.741, 13.71], [6.426, 10.522, 19.259], [2.43, 3.371, 17.934], [0.931, 7.062, 19.568], [-0.398, 8.494, 15.604], [-0.284, 2.771, 18.073], [2.404, 10.074, 14.714], [7.71, 1.151, 15.091], [2.495, 6.622, 18.197], [7.549, 9.578, 15.565]]}, "run_times": ["melt and quench of 2 cells with the learned potential PET-MAD, 64 runs (163 atoms): 2,223 to 6,086 s each on 4 vCPUs (AMD EPYC, Intel Xeon).", "r²SCAN relaxation, 128 runs (163 atoms): 107 to 1,267 s each on 16 vCPUs (AMD EPYC, Intel Xeon).", "HSE06 single point, 4 runs (163 atoms): 440 to 743 s each on 16 vCPUs (AMD EPYC)."]}